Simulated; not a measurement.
{"formula": "Sr2Au3Sb", "space_group": "Fmmm", "property": "orbital make-up of the electronic states", "method": {"name": "r²SCAN, with Löwdin's projections of the states", "program": "our DFT code", "known_error": "In our tests on 61 crystals, our DFT code and VASP agreed within 0.05 eV on a centre and 1 point on a share nine times in ten, but another choice of orbitals often changes a share by 10 to 60% of itself, and typically moves a centre by 0.1 eV, or by 0.3 for an early metal's d and 0.7 for a metal's p."}, "notes": ["Our DFT code projects the states on free atoms' orbitals, made orthogonal by Löwdin's method, and our own script averages over energy, so counts and shares are approximate.", "A shell's centre is the mean energy of the middle 80% of its filled states, over all its element's atoms, and its marks are the means around their 10% and 90% points. Its count includes its share of the bonds, so a formally empty shell has one too.", "Energies are from the Fermi level, and states are counted down to −12 eV, or −17 for Sb 5s and Sb 5p. A shell may have gaps between its marks, so its centre is a mean and needn't be a level. Weight in a distant band can pull a mark far out, and the centre too.", "Densities of states are of both spins, and are converged to about 5%, except beside narrow peaks and in dips. Those at the Fermi level are averaged over about 0.1 eV, so beside a steep edge they take in its tail.", "The rest of the states lies in shells that aren't named, such as most elements' outer s, or in no orbital, as between the atoms. Most metals' empty p shells aren't projected on, so their neighbours' counts and shares take in part of that weight.", "The empty d shell of Sr is projected on for the shares, and not for the counts.", "The d shell of Sr is wide enough to take in part of the neighbours' states, so its weight at the Fermi level can be too high.", "These states are calculated without spin–orbit coupling, which would split Au 5d and Sb 5p."], "structure": {"cell": {"a": 8.211, "b": 9.533, "c": 16.496}, "sites": [["Sr", "8f", 0.25, 0.25, 0.25], ["Sr", "8g", 0.2352, 0, 0], ["Au", "8i", 0, 0, 0.1676], ["Au", "16m", 0, 0.2492, 0.0833], ["Sb", "8i", 0, 0, 0.336]], "relaxed_in": "r²SCAN", "starting_structure": "a calculated one from the Alexandria database"}, "values": {"filled_shells": {"Au 5d": {"electrons_per_atom": 9.8, "centre_eV": -4.55, "lower_mark_eV": -5.7, "upper_mark_eV": -3.3}, "Sb 5s": {"electrons_per_atom": 1.8, "centre_eV": -9.49, "lower_mark_eV": -10.3, "upper_mark_eV": -3.3}, "Sb 5p": {"electrons_per_atom": 4.4, "centre_eV": -2.7, "lower_mark_eV": -5.6, "upper_mark_eV": -0.9}}, "states_at_the_fermi_level_per_eV_per_atom": 0.33, "mean_states_per_eV_per_atom_in_ranges_from_the_fermi_level": {"−1.5 to 0 eV": 0.38, "−0.3 to 0 eV": 0.19, "0 to 0.3 eV": 0.43, "0 to 1.5 eV": 0.4}, "shares_at_the_fermi_level_percent": {"Sr 4d": 37, "Sb 5p": 21, "Au 5d": 11, "Sb 5s": 1, "the rest": 30}, "states_at_the_fermi_level_per_eV_per_atom_of_its_element": {"Sr 4d": 0.37, "Au 5d": 0.072, "Sb 5s": 0.02, "Sb 5p": 0.43}}, "ground_state": {"method": "r²SCAN", "program": "our DFT code", "energy_above_hull_meV_per_atom": 43, "magnetic_order": "none"}, "notes_on_the_results": {"notes": ["Within 1.5 eV of the Fermi level the density of states, per eV and atom and averaged over about 0.1 eV, is highest (0.78) at −1.10 eV. It stays above half of that from −1.88 to −0.88 eV, which reaches beyond those 1.5 eV. Within 1.5 eV of the Fermi level it is lowest (0.079) at −0.35 eV."]}, "run_times": {"this_property": ["Our DFT code, r²SCAN single point with density of states, 2 runs (12 atoms, 6×6×6 k-mesh, 11×11×11 k-mesh for the density of states): 39 to 84 s each on 16 vCPUs.", "Of these, the runs added for the analysis of the shells (methods run: r²SCAN) used 22 vCPU-minutes.", "Of these, the runs added for the analysis of the Fermi level (methods run: r²SCAN) used 10 vCPU-minutes.", "A calculation may also rest on runs that weren't added for it."]}}